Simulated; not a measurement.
{"material": "amorphous Hf₀.₉Si₀.₁O₁.₄₅N₀.₃₆ on Si", "family": "amorphous insulators on silicon, germanium and other cubic channels", "design": {"channel": "Si", "host": "Hf", "guest": "Si", "share": 0.1, "nitrogen": 0.2}, "what": "one periodic stack of amorphous Hf₀.₉Si₀.₁O₁.₄₅N₀.₃₆ and Si(001), with two interfaces", "formula": "Hf37N18O71Si92", "method": "A stack is periodic, with two abrupt interfaces on Si(001), and has no native oxide, interlayer, hydrogen or fixed charge. The insulator has just enough extra anions to take the electrons of the faces' cut bonds. The insulator was melted and quenched between the faces by the learned potential PET-MAD, with every mass set to 25 u, under restraints that keep the channel whole, its back bonds free of anions, the anions apart and the film unpolarised. Then r²SCAN relaxed it for up to about eight steps at one k-point, with the channel's inner planes held, and lined up the two sides by the potentials at their atoms. The insulator's edges are medians over 6 cells of the glass alone, which PET-MAD quenched and r²SCAN relaxed. They are from PBE0 with 1/ε∞ of exact exchange, in one snapshot of PET-MAD's zero-point and 300 K vibrations. The channel's edges are HSE06's at r²SCAN's lattice, with the valence edge raised as spin–orbit coupling raises r²SCAN's. The code is our DFT code, but for the channel's lattice and spin–orbit shift and the glass's ε∞, which are VASP's.", "check_against_measurements": {"summary": "This method failed its check, against internal photoemission from one group on 12 channels and photoemission from seven groups on silicon. Between channels, a change in the insulator's conduction edge over the channel's valence edge was 0.68 eV off (root mean square), where 0.5 was allowed and predicting no change gives 0.70. A change of insulator was 0.69 eV off for electrons, against 0.64, and 0.87 for holes, against 0.92. Without silica, both were about twice as far off as predicting no change. Against internal photoemission, the conduction edges of insulators other than silica lay 0.5 eV too low on silicon, on average, and 0.5 eV too high on germanium. Barriers for holes were 0.7 eV too high on average, and Al₂O₃'s and HfO₂'s on silicon 0.9 to 2.3 eV too high. Nine of the alloy channels weren't compared, SiGe among them. The channel's gap, which the barrier for electrons subtracts, is unchecked, as are the density, the permittivity and the bonds.", "properties": {}}, "caveats": ["The potential feels no long-range field, and it sets where the ions near the interface end up, and so the interface's dipole. Melting eight pairs again in r²SCAN moved their mean barriers by up to 0.7 eV, and the standard errors leave that out.", "A stack has a gap if r²SCAN gives it over 0.3 eV at its one k-point. The others are averaged in, and the mean is unsound if they are the majority.", "By our own rule, a cell is partly crystallised if its cations' strongest Bragg peak is over half a perfect crystal's. Glassy ones have 0.15 to 0.4 of it, and some lie between.", "The hybrid's gaps of these glasses can miss those of real films by about 2 eV either way. Silica's is 9.9 eV against a measured 8.9 (Afanas'ev and Stesmans, 2000)."], "against_photoemission": "This very pair wasn't compared. In the check's Hf₀.₉Si₀.₁O₂ on Si, the insulator's conduction edge over the channel's valence edge is 0.25 eV below one group's measured value, and the barrier for holes is 0.63 eV above one group's measured value. Nitrogen moves the valence edge, and this design may miss by another amount.", "this_stack": {"electron_barrier_ev": 1.827, "hole_barrier_ev": 1.999, "r2scan_gap_at_one_k_point_ev": 0.86}, "mean_of_all_stacks": {"electron_barrier_ev": 1.272, "hole_barrier_ev": 2.552, "percent_with_a_gap": 80.0}, "partly_crystallised": false, "strongest_bragg_peak_of_the_cations": 0.253, "mean_atom_of_the_channel_faces": {"bonds_to_insulator_anions": 1.938, "bonds_to_insulator_cations": 0.0, "bonds_along_the_face": 0.0, "share_with_under_four_bonds": 0.062}, "largest_force_left_ev_angstrom": 0.143, "quench_ps": 13.8, "structure_from_learned_potential": {"lattice_angstrom": [[10.88, 0.0, 0.0], [0.0, 10.88, 0.0], [0.0, 0.0, 30.156]], "sites_fractional": [["Si", 0.0196, 0.0191, 0.4537], ["Si", 0.2165, 0.227, 0.4484], ["Si", 0.9777, 0.4816, 0.452], ["Si", 0.2661, 0.7666, 0.4484], ["Si", 0.4746, 0.98, 0.4594], ["Si", 0.7598, 0.2801, 0.4464], ["Si", 0.5216, 0.529, 0.451], ["Si", 0.7222, 0.733, 0.453], ["Si", 0.1124, 0.3702, 0.4036], ["Si", 0.3746, 0.1238, 0.4103], ["Si", 0.123, 0.8786, 0.4064], ["Si", 0.3764, 0.6275, 0.4035], ["Si", 0.6198, 0.3854, 0.4036], ["Si", 0.8745, 0.1272, 0.4087], ["Si", 0.6189, 0.8798, 0.4098], ["Si", 0.8736, 0.6309, 0.4091], ["Si", 0.993, 0.2453, 0.359], ["Si", 0.2523, 0.0013, 0.3618], ["Si", 0.9994, 0.7507, 0.3622], ["Si", 0.2471, 0.4982, 0.3612], ["Si", 0.4971, 0.249, 0.3624], ["Si", 0.7482, 0.0007, 0.3634], ["Si", 0.5026, 0.7541, 0.3605], ["Si", 0.7529, 0.5052, 0.3607], ["Si", 0.125, 0.125, 0.3157], ["Si", 0.375, 0.375, 0.3157], ["Si", 0.125, 0.625, 0.3157], ["Si", 0.375, 0.875, 0.3157], ["Si", 0.625, 0.125, 0.3157], ["Si", 0.875, 0.375, 0.3157], ["Si", 0.625, 0.625, 0.3157], ["Si", 0.875, 0.875, 0.3157], ["Si", 0.0, 0.0, 0.2706], ["Si", 0.25, 0.25, 0.2706], ["Si", 0.0, 0.5, 0.2706], ["Si", 0.25, 0.75, 0.2706], ["Si", 0.5, 0.0, 0.2706], ["Si", 0.75, 0.25, 0.2706], ["Si", 0.5, 0.5, 0.2706], ["Si", 0.75, 0.75, 0.2706], ["Si", 0.125, 0.375, 0.2255], ["Si", 0.375, 0.125, 0.2255], ["Si", 0.125, 0.875, 0.2255], ["Si", 0.375, 0.625, 0.2255], ["Si", 0.625, 0.375, 0.2255], ["Si", 0.875, 0.125, 0.2255], ["Si", 0.625, 0.875, 0.2255], ["Si", 0.875, 0.625, 0.2255], ["Si", 0.0, 0.25, 0.1804], ["Si", 0.25, 0.0, 0.1804], ["Si", 0.0, 0.75, 0.1804], ["Si", 0.25, 0.5, 0.1804], ["Si", 0.5, 0.25, 0.1804], ["Si", 0.75, 0.0, 0.1804], ["Si", 0.5, 0.75, 0.1804], ["Si", 0.75, 0.5, 0.1804], ["Si", 0.125, 0.125, 0.1353], ["Si", 0.375, 0.375, 0.1353], ["Si", 0.125, 0.625, 0.1353], ["Si", 0.375, 0.875, 0.1353], ["Si", 0.625, 0.125, 0.1353], ["Si", 0.875, 0.375, 0.1353], ["Si", 0.625, 0.625, 0.1353], ["Si", 0.875, 0.875, 0.1353], ["Si", 0.998, 0.0041, 0.0887], ["Si", 0.2543, 0.2485, 0.0878], ["Si", 0.9977, 0.501, 0.0894], ["Si", 0.2404, 0.7599, 0.0936], ["Si", 0.5019, 0.002, 0.0898], ["Si", 0.7519, 0.2512, 0.0899], ["Si", 0.5023, 0.4971, 0.0892], ["Si", 0.7521, 0.7468, 0.0883], ["Si", 0.1276, 0.3796, 0.046], ["Si", 0.3839, 0.1243, 0.0402], ["Si", 0.1303, 0.8866, 0.043], ["Si", 0.3643, 0.6326, 0.0539], ["Si", 0.6408, 0.3769, 0.0404], ["Si", 0.8792, 0.1344, 0.0434], ["Si", 0.6334, 0.8815, 0.0455], ["Si", 0.8644, 0.612, 0.0393], ["Si", 0.9986, 0.2715, 0.998], ["Si", 0.2885, 0.9736, 0.9944], ["Si", 0.0357, 0.7134, 0.0154], ["Si", 0.2332, 0.5282, 0.0046], ["Si", 0.5436, 0.2199, 0.9977], ["Si", 0.7487, 0.0147, 0.9979], ["Si", 0.4824, 0.7638, 0.0115], ["Si", 0.7949, 0.4598, 0.9809], ["Hf", 0.1139, 0.2488, 0.7876], ["O", 0.7484, 0.0307, 0.555], ["Hf", 0.8715, 0.982, 0.892], ["O", 0.8354, 0.3692, 0.7631], ["Hf", 0.3002, 0.826, 0.5419], ["O", 0.5253, 0.2877, 0.9488], ["O", 0.6606, 0.992, 0.7328], ["N", 0.1042, 0.4689, 0.6304], ["O", 0.5784, 0.4441, 0.6744], ["O", 0.4204, 0.9786, 0.6085], ["O", 0.9826, 0.2355, 0.6123], ["Hf", 0.5967, 0.8026, 0.7493], ["O", 0.9774, 0.9134, 0.7277], ["Hf", 0.6357, 0.6656, 0.5452], ["N", 0.8188, 0.1752, 0.8856], ["O", 0.0535, 0.5176, 0.4973], ["N", 0.608, 0.7836, 0.6774], ["O", 0.6882, 0.7165, 0.8604], ["Hf", 0.8728, 0.8799, 0.5492], ["O", 0.043, 0.0794, 0.8818], ["O", 0.825, 0.9579, 0.9574], ["Hf", 0.3529, 0.5264, 0.7621], ["N", 0.8691, 0.1151, 0.6825], ["O", 0.9659, 0.7282, 0.5633], ["Hf", 0.1812, 0.9534, 0.8894], ["O", 0.9812, 0.1097, 0.775], ["Hf", 0.1594, 0.4113, 0.6965], ["O", 0.3318, 0.4675, 0.971], ["N", 0.2608, 0.279, 0.6707], ["O", 0.2546, 0.6433, 0.8047], ["O", 0.4219, 0.4864, 0.8257], ["O", 0.7933, 0.5111, 0.8323], ["O", 0.4771, 0.5418, 0.9016], ["N", 0.175, 0.4278, 0.7675], ["O", 0.6413, 0.1131, 0.9759], ["O", 0.8739, 0.4074, 0.6598], ["N", 0.7166, 0.8069, 0.5873], ["O", 0.2536, 0.3156, 0.4885], ["O", 0.4352, 0.1173, 0.6847], ["Hf", 0.2628, 0.4996, 0.4929], ["O", 0.3725, 0.7857, 0.6617], ["N", 0.4499, 0.2895, 0.6164], ["O", 0.6438, 0.6102, 0.6201], ["O", 0.025, 0.8564, 0.9113], ["Hf", 0.3506, 0.6411, 0.864], ["O", 0.2035, 0.9762, 0.5538], ["N", 0.0109, 0.3407, 0.8404], ["O", 0.2563, 0.0135, 0.9444], ["O", 0.5184, 0.0093, 0.5094], ["Hf", 0.8462, 0.7064, 0.8197], ["O", 0.4301, 0.9135, 0.7368], ["O", 0.6414, 0.2356, 0.7156], ["Hf", 0.091, 0.68, 0.9133], ["O", 0.6985, 0.2454, 0.4936], ["N", 0.7827, 0.7736, 0.7586], ["O", 0.9811, 0.6402, 0.8625], ["O", 0.7417, 0.1442, 0.7892], ["Hf", 0.8323, 0.2883, 0.7064], ["O", 0.8602, 0.3909, 0.4677], ["O", 0.9586, 0.0029, 0.593], ["O", 0.0346, 0.2733, 0.7178], ["O", 0.1269, 0.1189, 0.4709], ["Hf", 0.0936, 0.5311, 0.8188], ["Hf", 0.0697, 0.5854, 0.5663], ["Hf", 0.5874, 0.953, 0.5698], ["Hf", 0.9835, 0.2488, 0.9022], ["O", 0.4712, 0.1521, 0.8673], ["O", 0.4674, 0.7834, 0.8728], ["O", 0.2354, 0.4911, 0.5553], ["Hf", 0.5142, 0.4908, 0.9623], ["O", 0.9862, 0.6347, 0.775], ["N", 0.6174, 0.6326, 0.4739], ["Hf", 0.0476, 0.0819, 0.7051], ["O", 0.3598, 0.8782, 0.4699], ["O", 0.6614, 0.9628, 0.8868], ["N", 0.2315, 0.6979, 0.4979], ["O", 0.175, 0.0099, 0.6567], ["O", 0.7302, 0.273, 0.5965], ["O", 0.3882, 0.8623, 0.9884], ["O", 0.5001, 0.1407, 0.7792], ["N", 0.3314, 0.5034, 0.69], ["Hf", 0.6213, 0.1758, 0.8988], ["Hf", 0.3184, 0.1378, 0.6276], ["O", 0.4409, 0.3593, 0.7573], ["O", 0.7618, 0.7824, 0.5034], ["Hf", 0.8106, 0.1074, 0.6176], ["Hf", 0.4999, 0.9459, 0.6713], ["Hf", 0.4797, 0.6209, 0.6688], ["O", 0.8462, 0.7142, 0.6619], ["O", 0.4364, 0.5355, 0.6068], ["Hf", 0.0749, 0.1227, 0.5591], ["O", 0.9473, 0.2175, 0.5276], ["N", 0.6301, 0.3324, 0.8546], ["Hf", 0.5921, 0.4126, 0.6083], ["O", 0.105, 0.7269, 0.6861], ["N", 0.9076, 0.3629, 0.9646], ["Si", 0.9745, 0.3843, 0.6203], ["O", 0.2155, 0.2282, 0.5824], ["O", 0.4426, 0.4804, 0.4934], ["N", 0.1224, 0.626, 0.9801], ["N", 0.704, 0.4973, 0.9377], ["Hf", 0.2972, 0.4113, 0.6128], ["O", 0.5821, 0.8846, 0.8088], ["O", 0.487, 0.7823, 0.5518], ["O", 0.6746, 0.4782, 0.55], ["Hf", 0.8067, 0.3291, 0.5376], ["Hf", 0.4522, 0.2937, 0.8228], ["Si", 0.5977, 0.8447, 0.8601], ["Hf", 0.4543, 0.3079, 0.6928], ["Hf", 0.3415, 0.0314, 0.7799], ["O", 0.1903, 0.5436, 0.8804], ["Hf", 0.8459, 0.9774, 0.7742], ["O", 0.2797, 0.2165, 0.8154], ["O", 0.4921, 0.6452, 0.7415], ["O", 0.2399, 0.7704, 0.8971], ["Hf", 0.202, 0.824, 0.6471], ["Si", 0.6302, 0.1276, 0.7531], ["O", 0.2034, 0.0987, 0.7462], ["Hf", 0.9401, 0.735, 0.7181], ["O", 0.6432, 0.0232, 0.6324], ["O", 0.9284, 0.4529, 0.5736], ["O", 0.9702, 0.9612, 0.4997], ["O", 0.5418, 0.6647, 0.9783], ["Hf", 0.8096, 0.3186, 0.8236], ["O", 0.2626, 0.9559, 0.8307], ["O", 0.0738, 0.1998, 0.9593], ["N", 0.8749, 0.8929, 0.8325], ["Hf", 0.6525, 0.5189, 0.8749], ["O", 0.2057, 0.7303, 0.5899], ["Si", 0.7141, 0.7367, 0.6388]]}, "structure_after_r2scan": {"lattice_angstrom": [[10.88, 0.0, 0.0], [0.0, 10.88, 0.0], [0.0, 0.0, 30.156]], "sites_fractional": [["Si", 0.0216, 0.0191, 0.4527], ["Si", 0.2182, 0.2281, 0.4476], ["Si", 0.98, 0.4803, 0.4513], ["Si", 0.2667, 0.7659, 0.4495], ["Si", 0.4749, 0.9781, 0.4597], ["Si", 0.762, 0.2804, 0.4457], ["Si", 0.5226, 0.5269, 0.4509], ["Si", 0.7242, 0.7308, 0.4521], ["Si", 0.1136, 0.3697, 0.4029], ["Si", 0.3767, 0.1237, 0.4107], ["Si", 0.1243, 0.877, 0.4066], ["Si", 0.3765, 0.6273, 0.4041], ["Si", 0.6205, 0.3845, 0.4034], ["Si", 0.8751, 0.1266, 0.4086], ["Si", 0.6197, 0.8792, 0.4102], ["Si", 0.876, 0.6304, 0.4086], ["Si", 0.9929, 0.2446, 0.3587], ["Si", 0.253, 0.0013, 0.3618], ["Si", 0.0004, 0.751, 0.3616], ["Si", 0.2479, 0.4986, 0.361], ["Si", 0.4977, 0.2486, 0.362], ["Si", 0.7482, 0.0002, 0.363], ["Si", 0.5031, 0.7541, 0.3606], ["Si", 0.7535, 0.505, 0.3604], ["Si", 0.125, 0.125, 0.3157], ["Si", 0.375, 0.375, 0.3157], ["Si", 0.125, 0.625, 0.3157], ["Si", 0.375, 0.875, 0.3157], ["Si", 0.625, 0.125, 0.3157], ["Si", 0.875, 0.375, 0.3157], ["Si", 0.625, 0.625, 0.3157], ["Si", 0.875, 0.875, 0.3157], ["Si", 0.0, 0.0, 0.2706], ["Si", 0.25, 0.25, 0.2706], ["Si", 0.0, 0.5, 0.2706], ["Si", 0.25, 0.75, 0.2706], ["Si", 0.5, 0.0, 0.2706], ["Si", 0.75, 0.25, 0.2706], ["Si", 0.5, 0.5, 0.2706], ["Si", 0.75, 0.75, 0.2706], ["Si", 0.125, 0.375, 0.2255], ["Si", 0.375, 0.125, 0.2255], ["Si", 0.125, 0.875, 0.2255], ["Si", 0.375, 0.625, 0.2255], ["Si", 0.625, 0.375, 0.2255], ["Si", 0.875, 0.125, 0.2255], ["Si", 0.625, 0.875, 0.2255], ["Si", 0.875, 0.625, 0.2255], ["Si", 0.0, 0.25, 0.1804], ["Si", 0.25, 0.0, 0.1804], ["Si", 0.0, 0.75, 0.1804], ["Si", 0.25, 0.5, 0.1804], ["Si", 0.5, 0.25, 0.1804], ["Si", 0.75, 0.0, 0.1804], ["Si", 0.5, 0.75, 0.1804], ["Si", 0.75, 0.5, 0.1804], ["Si", 0.125, 0.125, 0.1353], ["Si", 0.375, 0.375, 0.1353], ["Si", 0.125, 0.625, 0.1353], ["Si", 0.375, 0.875, 0.1353], ["Si", 0.625, 0.125, 0.1353], ["Si", 0.875, 0.375, 0.1353], ["Si", 0.625, 0.625, 0.1353], ["Si", 0.875, 0.875, 0.1353], ["Si", 0.0007, 0.0008, 0.089], ["Si", 0.2551, 0.2461, 0.088], ["Si", 0.9988, 0.5001, 0.0892], ["Si", 0.243, 0.7564, 0.0938], ["Si", 0.5034, 0.999, 0.0896], ["Si", 0.755, 0.247, 0.09], ["Si", 0.5042, 0.4948, 0.0894], ["Si", 0.7541, 0.7437, 0.0887], ["Si", 0.1261, 0.375, 0.0463], ["Si", 0.3826, 0.1196, 0.0398], ["Si", 0.1315, 0.8821, 0.0427], ["Si", 0.3654, 0.6274, 0.0541], ["Si", 0.6402, 0.3709, 0.0406], ["Si", 0.8816, 0.1289, 0.0433], ["Si", 0.6337, 0.8752, 0.0458], ["Si", 0.8615, 0.6077, 0.0381], ["Si", 0.9978, 0.2667, 0.9981], ["Si", 0.2902, 0.9656, 0.9946], ["Si", 0.036, 0.707, 0.016], ["Si", 0.2336, 0.5215, 0.0055], ["Si", 0.5435, 0.2131, 0.9977], ["Si", 0.75, 0.0076, 0.999], ["Si", 0.4835, 0.7572, 0.0117], ["Si", 0.788, 0.449, 0.98], ["Hf", 0.1174, 0.2326, 0.7871], ["O", 0.7513, 0.0214, 0.5538], ["Hf", 0.8705, 0.9665, 0.8926], ["O", 0.8417, 0.3538, 0.7633], ["Hf", 0.304, 0.823, 0.544], ["O", 0.5234, 0.2787, 0.9488], ["O", 0.6632, 0.9781, 0.7318], ["N", 0.1091, 0.4586, 0.6296], ["O", 0.5847, 0.4278, 0.6728], ["O", 0.4216, 0.9612, 0.6081], ["O", 0.9825, 0.2301, 0.6085], ["Hf", 0.5989, 0.7881, 0.7491], ["O", 0.9773, 0.8978, 0.7266], ["Hf", 0.6401, 0.6578, 0.5444], ["N", 0.8202, 0.1612, 0.8858], ["O", 0.0556, 0.516, 0.4966], ["N", 0.6127, 0.7705, 0.6769], ["O", 0.6862, 0.7002, 0.8585], ["Hf", 0.8771, 0.8731, 0.5478], ["O", 0.0437, 0.0639, 0.8837], ["O", 0.8264, 0.9487, 0.9589], ["Hf", 0.359, 0.511, 0.7615], ["N", 0.8749, 0.105, 0.6806], ["O", 0.9704, 0.7224, 0.5622], ["Hf", 0.1807, 0.9366, 0.89], ["O", 0.9833, 0.093, 0.7743], ["Hf", 0.1624, 0.3965, 0.6959], ["O", 0.329, 0.4581, 0.9715], ["N", 0.2602, 0.2615, 0.6701], ["O", 0.2581, 0.6269, 0.8037], ["O", 0.4356, 0.4762, 0.8253], ["O", 0.7931, 0.495, 0.833], ["O", 0.4733, 0.5326, 0.9022], ["N", 0.1807, 0.4108, 0.7674], ["O", 0.6425, 0.106, 0.9771], ["O", 0.8807, 0.3966, 0.6601], ["N", 0.7226, 0.7971, 0.5866], ["O", 0.2536, 0.316, 0.488], ["O", 0.438, 0.1045, 0.6829], ["Hf", 0.2664, 0.4999, 0.4926], ["O", 0.3759, 0.7673, 0.6626], ["N", 0.4514, 0.2762, 0.6149], ["O", 0.6464, 0.5999, 0.6193], ["O", 0.0246, 0.8387, 0.9118], ["Hf", 0.3517, 0.6295, 0.863], ["O", 0.2097, 0.9756, 0.5519], ["N", 0.0141, 0.3244, 0.84], ["O", 0.2536, 0.0024, 0.9446], ["O", 0.5184, 0.0062, 0.5099], ["Hf", 0.8477, 0.6897, 0.8198], ["O", 0.4336, 0.9016, 0.7365], ["O", 0.6459, 0.2214, 0.7155], ["Hf", 0.0922, 0.6631, 0.9131], ["O", 0.7017, 0.2424, 0.4926], ["N", 0.7858, 0.7596, 0.7587], ["O", 0.9837, 0.6249, 0.8618], ["O", 0.7453, 0.1285, 0.789], ["Hf", 0.8362, 0.2756, 0.706], ["O", 0.8615, 0.3909, 0.4664], ["O", 0.963, 0.9978, 0.5909], ["O", 0.0389, 0.2581, 0.7183], ["O", 0.1296, 0.1184, 0.4694], ["Hf", 0.0972, 0.5166, 0.8179], ["Hf", 0.0729, 0.5798, 0.5661], ["Hf", 0.5912, 0.944, 0.5694], ["Hf", 0.9864, 0.2332, 0.9021], ["O", 0.4756, 0.1367, 0.8666], ["O", 0.4674, 0.7727, 0.8717], ["O", 0.2399, 0.4895, 0.5549], ["Hf", 0.5108, 0.4832, 0.9619], ["O", 0.9874, 0.618, 0.7747], ["N", 0.6219, 0.6287, 0.4727], ["Hf", 0.0501, 0.0653, 0.7054], ["O", 0.3604, 0.8771, 0.4698], ["O", 0.6645, 0.9439, 0.8877], ["N", 0.2339, 0.697, 0.4989], ["O", 0.1774, 0.9909, 0.6576], ["O", 0.733, 0.2633, 0.5954], ["O", 0.3918, 0.8565, 0.9877], ["O", 0.5038, 0.1265, 0.7787], ["N", 0.3385, 0.4842, 0.6902], ["Hf", 0.6227, 0.1651, 0.8992], ["Hf", 0.3189, 0.1233, 0.6266], ["O", 0.447, 0.345, 0.7568], ["O", 0.7669, 0.7786, 0.5021], ["Hf", 0.8146, 0.0983, 0.6164], ["Hf", 0.5042, 0.9334, 0.671], ["Hf", 0.486, 0.6063, 0.6682], ["O", 0.8507, 0.701, 0.6611], ["O", 0.4383, 0.5221, 0.6065], ["Hf", 0.0763, 0.1177, 0.5559], ["O", 0.9512, 0.2157, 0.5244], ["N", 0.6321, 0.3162, 0.8543], ["Hf", 0.5926, 0.4013, 0.6067], ["O", 0.1096, 0.706, 0.6885], ["N", 0.9024, 0.3529, 0.9651], ["Si", 0.9776, 0.3775, 0.6192], ["O", 0.2184, 0.2195, 0.5816], ["O", 0.4457, 0.4769, 0.4935], ["N", 0.1226, 0.6189, 0.9816], ["N", 0.6987, 0.4855, 0.936], ["Hf", 0.2978, 0.3959, 0.6104], ["O", 0.5862, 0.8737, 0.8082], ["O", 0.4929, 0.7745, 0.5502], ["O", 0.6778, 0.4705, 0.5488], ["Hf", 0.8098, 0.3237, 0.5373], ["Hf", 0.4558, 0.2789, 0.8219], ["Si", 0.5996, 0.8309, 0.8593], ["Hf", 0.4574, 0.2944, 0.6919], ["Hf", 0.3443, 0.0171, 0.7809], ["O", 0.1933, 0.5297, 0.8798], ["Hf", 0.8479, 0.9607, 0.7744], ["O", 0.2847, 0.2002, 0.8145], ["O", 0.4984, 0.6296, 0.741], ["O", 0.2405, 0.7551, 0.8973], ["Hf", 0.2056, 0.806, 0.6502], ["Si", 0.6342, 0.1131, 0.7528], ["O", 0.2065, 0.0809, 0.7465], ["Hf", 0.9415, 0.7192, 0.7181], ["O", 0.646, 0.0121, 0.6313], ["O", 0.9303, 0.4493, 0.5734], ["O", 0.9771, 0.9617, 0.4996], ["O", 0.5413, 0.6555, 0.9789], ["Hf", 0.8125, 0.3045, 0.8237], ["O", 0.2618, 0.9411, 0.8313], ["O", 0.0778, 0.1973, 0.9601], ["N", 0.877, 0.8767, 0.8328], ["Hf", 0.6463, 0.5037, 0.8727], ["O", 0.2068, 0.7261, 0.5907], ["Si", 0.7187, 0.7254, 0.638]]}, "definitions": "The barrier for holes is the channel's valence edge less the insulator's, and that for electrons is the insulator's conduction edge less the channel's. By our own rule, the glass's valence edge passes over one filled level for every 20 anions, which in oxides usually puts it 0.2 to 0.7 eV under the highest, and with nitrogen can put it further. Its conduction edge passes over up to as many empty levels that are spread over fewer than ten atoms.", "run_times": ["r²SCAN and HSE06 on the channel's crystal in our DFT code (8 atoms): 26 s on 16 vCPUs (Intel Xeon).", "melt, quench and vibrations of the glass with PET-MAD, 6 runs (107 atoms): 871 to 2,624 s each on 4 vCPUs (AMD EPYC, Intel Xeon).", "r²SCAN relaxation of the glass in our DFT code, 6 runs (107 atoms): 244 to 1,054 s each on 16 vCPUs (AMD EPYC, Intel Xeon).", "levels of the glass in our DFT code, once with HSE06 and twice with dielectric-dependent PBE0, 6 runs (107 atoms): 476 to 722 s each on 16 vCPUs (AMD EPYC, Intel Xeon).", "melt and quench of the insulator on the channel with PET-MAD, 10 runs (218 atoms): 851 to 2,001 s each on 16 vCPUs (AMD EPYC, Intel Xeon).", "r²SCAN relaxation of the stack in our DFT code, 10 runs (218 atoms): 180 to 528 s each on 16 vCPUs (AMD EPYC, Intel Xeon)."]}